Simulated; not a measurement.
{"formula": "BiCu3S3", "space_group": "P2_12_12_1", "property": "relaxed structure and ground state", "method": {"name": "PBEsol", "program": "dft", "in_general": "The crystal is relaxed with density functional theory in a plane-wave PAW code, using PBEsol, a GGA functional, with spin. DFT starts from a learned potential's guess (PET-MAD or PET-OMat) where that lies near the starting structure, and from the starting structure too where the guess goes far. A few collinear magnetic orders are tried wherever a moment survives, and the relaxation keeps the starting symmetry unless such an order lowers it. All this is at 0 K, for perfectly ordered crystals, without zero-point energy, spin–orbit coupling, a Hubbard U or long-range dispersion forces.", "caveats": ["Spin–orbit coupling, which is left out, may narrow or close this gap. In our tests on 266 insulators with bismuth, pooled over methods from PBE and r²SCAN to hybrids and G₀W₀, it took 0.45 eV off the gap in the median, and up to 1.7."]}, "caution": "Some of these results are doubtful; see the notes after them.", "structure": {"cell": {"a": 6.312, "b": 7.452, "c": 10.472}, "sites": [["Bi", "4a", 0.1034, 0.1584, 0.2624], ["Cu", "4a", -0.014, 0.5591, 0.5519], ["Cu", "4a", 0.01, 0.2127, 0.6039], ["Cu", "4a", 0.1137, 0.3885, 0.9234], ["S", "4a", 0.117, 0.8124, 0.4276], ["S", "4a", 0.1353, 0.8327, 0.0719], ["S", "4a", 0.1482, 0.5465, 0.7431]], "relaxed_in": "PBEsol", "starting_structure": "a measured one from the Crystallography Open Database", "before_relaxation": {"space_group": "P2_12_12_1", "cell": {"a": 6.716, "b": 7.723, "c": 10.395}, "sites": [["Bi", "4a", 0.1286, 0.1972, 0.256], ["Cu", "4a", 0.0263, 0.5573, 0.5356], ["Cu", "4a", 0.0784, 0.1904, 0.6047], ["Cu", "4a", 0.1376, 0.3518, 0.9017], ["S", "4a", 0.0862, 0.8214, 0.4305], ["S", "4a", 0.0922, 0.8177, 0.0633], ["S", "4a", 0.1092, 0.5542, 0.7462]]}}, "values": {"volume_Å3_per_atom": 17.59, "density_g_per_cm3": 6.68, "formation_energy_eV_per_atom": -0.235, "band_gap_eV": 0.43, "least_direct_gap_eV": 0.8, "magnetic_order": "none"}, "measured": ["Measured at an unlisted temperature: a = 6.716 Å, b = 7.723 Å and c = 10.395 Å (Kocman and Nuffield, Acta Crystallographica B, 1973; COD 9007578). The relaxed volume is 8.6% smaller. In the measured cell, the relaxed fractional coordinates put every atom within 0.50 Å of its measured place."], "notes_on_the_results": {"notes": ["Relaxed BiCu₃S₃: space group P2_12_12_1, 28 atoms in the primitive cell, 17.59 Å³ per atom, 6.68 g/cm³", "Neighbours: Bi has 6 S (3 at 2.64 to 2.71 and 3 at 3.11 to 3.25 Å) and 1 Cu at 3.08 Å [1 more S at 3.64 Å]. Cu1 has 4 S at 2.25 to 2.53 Å and 3 Cu (1 at 2.55, 1 at 2.64 and 1 at 2.89 Å) [CuS₄, with angles of 91 to 129°]. Cu2 has 4 S (3 at 2.24 to 2.29 and 1 at 3.01 Å), 2 Cu at 2.55 and 2.64 Å and 1 Bi at 3.08 Å [CuS₄, with angles of 85 to 128°; 1 more S at 3.57 Å]. Cu3 has 3 S (1 at 2.21, 1 at 2.24 and 1 at 2.27 Å) and 3 Cu (2 at 2.55 and 1 at 2.89 Å). S1 has 4 Cu at 2.21 to 2.53 Å and 2 Bi at 2.69 and 3.11 Å. S2 has 3 Cu (1 at 2.24, 1 at 2.26 and 1 at 2.29 Å) and 2 Bi at 2.64 and 3.15 Å. S3 has 4 Cu (3 at 2.24 to 2.26 and 1 at 3.01 Å) and 2 Bi at 2.71 and 3.25 Å. The shortest Bi–Bi distance is 3.96 Å.", "DFT ends in this structure from the starting structure. From a learned potential's guess it ends in another form, which isn't clearly lower.", "Formation energy: −0.235 eV per atom, from rhombohedral Bi (space group R-3m), fcc Cu (space group Fm-3m) and orthorhombic S₈ (space group Fddd).", "Magnetism: no moments survive from a start with parallel spins.", "Band gap (PBEsol): 0.43 eV, indirect, from Γ to a point near k = (0.5, 0.11, 0.5). The least direct gap is 0.80 eV, at a point near k = (0, 0.3, 0). Spin–orbit coupling, which is left out, may narrow or close this gap. In our tests on 266 insulators with bismuth, pooled over methods from PBE and r²SCAN to hybrids and G₀W₀, it took 0.45 eV off the gap in the median, and up to 1.7. Here k is in the reciprocal axes of the conventional cell."]}, "run_times": {"this_calculation": ["The learned potential PET-MAD, first guess at the structure, which DFT may not use (28 atoms): 15 s on 4 vCPUs (Intel Xeon).", "PBEsol single point, 9 runs (28 atoms): from 15 s (24 k-points, light settings) to 54 s (96 k-points) on 4 vCPUs (AMD EPYC), summing to 6.3 min.", "PBEsol relaxation, 4 runs (28 atoms): from 14 s (36 k-points, 3 steps) to 45 s (36 k-points, 8 steps) on 16 vCPUs, summing to 2.2 min.", "PBEsol single point with band energies, 2 runs (28 atoms, 48 k-points): 36 s (bands at 45 k-points) and 38 s (bands at 72 k-points) on 16 vCPUs (AMD EPYC).", "PBEsol single point with band energies, 3 runs (28 atoms, 48 k-points, bands at 7 k-points): 34 to 35 s each on 4 vCPUs (AMD EPYC), summing to 1.7 min.", "Together these used 89 vCPU-minutes."]}}